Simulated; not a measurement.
{"material": "amorphous SiO₂/largely crystalline HfO₂ with an oxide layer of 75% Be and 25% Ti", "family": "dipole layers between amorphous silica and largely crystalline hafnia", "design": {"dopant": "Ti", "codopant": "Be", "share": 75}, "added_cations_1e14_per_cm2": {"Be": 5.44, "Ti": 1.81}, "method": "Learned potentials made this structure. NEP89 quenched the two films, and PET-MAD relaxed them, and then, with every mass set to 25 u, melted the middle of the stack at 5000 K, held it at 3200 K for 4.5 ps, cooled it to 1400 K in 9 ps and then to 100 K, and relaxed it. r²SCAN at 500 eV (PAW, Γ point, dipole correction) then relaxed it for up to 12 steps, towards 0.12 eV/Å. Atoms tagged 0 stayed where the potentials put them, and those tagged 2 moved as one body. The undoped stacks' and crystalline oxides' values were calculated beforehand in the DFT code, with the same PAW files. A threshold shift is the vacuum step of a blank, which is the same stack with a layer of HfO₂, less this stack's.", "check_against_measurements": "This method missed its check: for six elements, differences between mean shifts were 0.32 V off, where 0.25 was allowed and predicting no change gives 0.44. That supports a large change's direction, and not its size. The other quantities are unchecked. No measured shift was compared for Be. Measured with Ti alone, in other stacks: about +0.25 V for 1 nm of its oxide (Maeng et al., Applied Physics Letters 96, 082905, 2010).", "limits": "There is no silicon channel, gate metal or fixed charge, and the layer was put at the interface by hand. The potentials have no explicit long-range electrostatics. PET-MAD's energies favour large dipoles more than r²SCAN's do, so it probably exaggerates differences between layers. The slab's free faces can set its gap. The melt's height is fixed by an assumed volume for each oxide, which the added thickness mostly repeats.", "note": "This is one small glass. Its step scatters from glass to glass by 0.6 to 1.2 V, depending on the layer, so only the mean of many is a prediction. A state's shares are as the DFT code divides it among the atoms, and another division would give other shares.", "zero_of_the_shifts": "The blank only adds HfO₂ to HfO₂, which should shift nothing, yet its vacuum step lies 0.26 ± 0.05 V from that of the stack with no layer, for an unknown cause. So the zero of these shifts is unsure by about that much, and those from the blank were mostly more negative than the measured ones.", "threshold_shift_of_all_cells_V": {"mean": 0.125, "standard_error": 0.074, "cells": 128, "mean_from_the_stack_with_no_layer": 0.389}, "r2SCAN": {"vacuum_step_hafnia_less_silica_eV": -1.144, "slab_gap_eV": 2.503, "highest_filled_state_shares": {"O": 0.96, "Si": 0.0, "Hf": 0.04, "Be": 0.0, "Ti": 0.0}, "lowest_empty_state_shares": {"O": 0.18, "Si": 0.01, "Hf": 0.01, "Be": 0.0, "Ti": 0.8}, "threshold_shift_V": -0.751, "largest_force_left_eV_per_angstrom": 0.057, "dopants": {"Be": {"effective_coordination_number": 3.24, "oxygen_bond_angstrom": 1.581, "share_of_its_oxygens_on_Si": 0.25, "share_of_its_oxygens_on_Hf": 0.81}, "Ti": {"effective_coordination_number": 3.94, "oxygen_bond_angstrom": 1.85, "share_of_its_oxygens_on_Si": 0.67, "share_of_its_oxygens_on_Hf": 0.56}}, "Si_O_Si_bridges": 42, "oxygens_on_one_Si": 12, "O_O_bonds": 0}, "structure_from_the_learned_potentials": {"cell_angstrom": [10.5, 10.5, 28.0], "elements": "O O O O Si Si O Si Si Si Si O O Si O O O O Si O O O Si O O O Si Si O Si Si Si Si O O O O Si O O O Si O Si O O O O Si O O O O O O Si Si O Si O O O O O Si O O O O Si O O Hf O O O O O O O O O O O O O O Hf O Hf O Hf O O Hf O O O O O Hf Hf O Hf O O O O O Hf O Hf Hf Hf O Hf O Hf O Hf O O O O O O Hf Hf Hf O Hf O O O Hf Hf Hf O O O O Hf Hf O Be Be Be Ti Be O O O O O Be O O O O O Ti Be", "tags": "111001101011111101001001001001000101011101111011100000110100111010100101112111121122211222112212121121212222222112221212121211122212112121121112111111111111111111", "positions_angstrom": [[1.59, 2.766, 9.982], [10.157, 3.402, 16.691], [3.445, 2.661, 11.855], [1.158, 9.436, 7.281], [10.282, 9.322, 8.087], [6.715, 2.638, 14.13], [2.157, 7.398, 12.448], [3.871, 9.848, 6.595], [2.282, 1.842, 11.122], [7.702, 5.45, 6.547], [3.955, 0.16, 9.457], [4.076, 6.553, 10.899], [0.103, 3.896, 13.48], [7.847, 6.623, 11.723], [3.464, 5.215, 13.243], [8.818, 5.322, 11.928], [6.388, 6.367, 6.348], [9.202, 1.962, 11.462], [8.786, 3.986, 8.94], [4.925, 8.612, 6.425], [10.236, 4.49, 9.442], [4.45, 1.598, 8.917], [5.206, 7.167, 7.108], [7.871, 9.983, 10.317], [5.641, 7.363, 8.673], [8.546, 9.056, 5.507], [2.907, 6.078, 11.954], [4.771, 2.083, 7.404], [7.656, 3.997, 5.812], [1.313, 4.36, 9.852], [1.164, 9.407, 5.669], [3.706, 4.853, 8.004], [9.131, 0.048, 5.91], [4.903, 4.9, 9.12], [3.899, 6.18, 7.068], [7.768, 3.562, 10.124], [9.299, 10.493, 7.54], [7.715, 2.586, 11.378], [6.371, 9.584, 12.468], [6.0, 9.355, 15.24], [9.624, 7.906, 7.627], [9.24, 9.293, 10.844], [1.73, 5.153, 11.203], [6.477, 10.371, 11.036], [5.194, 9.927, 10.192], [0.422, 7.996, 5.261], [2.753, 0.431, 10.483], [6.649, 6.216, 10.765], [5.305, 6.288, 9.878], [3.931, 3.467, 7.172], [6.352, 2.299, 7.271], [4.395, 0.877, 6.36], [0.125, 0.099, 5.204], [2.744, 9.601, 5.411], [6.932, 6.557, 15.493], [10.146, 1.14, 12.458], [9.46, 7.758, 5.991], [8.823, 7.781, 11.181], [7.792, 2.586, 6.618], [8.871, 6.288, 5.771], [5.297, 3.29, 14.348], [6.546, 1.48, 11.213], [7.269, 7.052, 13.202], [8.246, 1.367, 5.628], [6.793, 9.96, 13.983], [8.867, 2.793, 7.829], [1.179, 1.447, 12.242], [2.251, 5.004, 8.702], [7.91, 5.144, 8.152], [9.794, 5.243, 13.206], [3.472, 9.816, 8.183], [10.371, 9.382, 9.693], [1.708, 8.546, 16.267], [0.316, 5.899, 18.268], [1.429, 9.533, 22.793], [3.432, 9.489, 15.788], [8.495, 7.726, 16.948], [8.329, 6.078, 19.093], [7.725, 2.832, 15.416], [6.672, 6.035, 22.796], [2.903, 6.005, 19.237], [3.329, 1.243, 14.249], [1.744, 7.783, 20.977], [9.487, 9.538, 22.744], [9.483, 6.042, 22.751], [8.463, 0.518, 16.748], [4.957, 5.191, 16.721], [5.524, 0.786, 22.365], [4.274, 4.293, 20.783], [8.116, 6.039, 21.274], [5.457, 5.986, 19.046], [4.135, 7.662, 18.702], [4.274, 0.786, 20.778], [6.999, 4.288, 20.981], [6.699, 6.087, 17.445], [6.998, 0.787, 20.98], [3.133, 2.617, 19.218], [4.23, 6.045, 22.742], [10.25, 6.791, 13.411], [6.696, 1.044, 14.028], [5.528, 4.287, 22.368], [4.141, 1.037, 18.522], [6.998, 7.787, 20.983], [4.214, 4.363, 18.619], [1.747, 0.786, 20.976], [9.526, 0.787, 20.79], [9.486, 2.537, 22.745], [6.672, 9.537, 22.796], [1.744, 4.289, 20.971], [2.862, 9.535, 21.26], [4.231, 9.538, 22.733], [8.718, 7.352, 14.857], [3.398, 5.655, 15.349], [0.281, 0.785, 22.371], [9.525, 4.289, 20.791], [5.523, 7.786, 22.369], [2.882, 7.086, 17.157], [0.282, 4.286, 22.372], [2.626, 3.69, 15.08], [0.279, 7.784, 22.375], [10.369, 8.544, 15.3], [1.428, 6.032, 22.795], [8.231, 9.238, 19.056], [1.428, 2.539, 22.788], [1.244, 0.142, 15.825], [1.793, 6.868, 15.012], [7.29, 2.279, 17.513], [2.864, 6.037, 21.263], [8.114, 9.537, 21.272], [4.231, 2.538, 22.732], [9.413, 4.394, 18.579], [6.672, 2.537, 22.792], [8.293, 9.396, 14.351], [3.478, 9.594, 18.959], [8.116, 2.537, 21.271], [9.699, 7.73, 18.695], [2.863, 2.538, 21.258], [6.054, 0.51, 17.843], [8.462, 2.573, 19.052], [9.526, 7.784, 20.79], [7.751, 4.353, 17.403], [9.854, 10.481, 15.423], [7.2, 9.457, 17.397], [4.273, 7.785, 20.78], [2.612, 3.085, 16.508], [1.255, 7.174, 13.6], [6.068, 6.855, 14.289], [9.553, 3.401, 15.06], [4.594, 8.677, 15.233], [3.169, 1.624, 16.837], [8.98, 5.195, 14.695], [9.829, 10.062, 12.166], [7.437, 3.276, 12.829], [5.779, 8.062, 17.629], [2.864, 0.552, 15.596], [5.524, 2.838, 18.266], [4.619, 7.227, 14.64], [9.769, 1.474, 14.049], [0.677, 8.719, 17.962], [2.534, 4.442, 17.338], [3.589, 2.852, 13.697], [1.904, 5.787, 17.999]]}, "structure_after_r2SCAN": {"cell_angstrom": [10.5, 10.5, 28.0], "elements": "O O O O Si Si O Si Si Si Si O O Si O O O O Si O O O Si O O O Si Si O Si Si Si Si O O O O Si O O O Si O Si O O O O Si O O O O O O Si Si O Si O O O O O Si O O O O Si O O Hf O O O O O O O O O O O O O O Hf O Hf O Hf O O Hf O O O O O Hf Hf O Hf O O O O O Hf O Hf Hf Hf O Hf O Hf O Hf O O O O O O Hf Hf Hf O Hf O O O Hf Hf Hf O O O O Hf Hf O Be Be Be Ti Be O O O O O Be O O O O O Ti Be", "tags": "111001101011111101001001001001000101011101111011100000110100111010100101112111121122211222112212121121212222222112221212121211122212112121121112111111111111111111", "positions_angstrom": [[1.604, 2.782, 10.018], [10.164, 3.403, 16.716], [3.454, 2.645, 11.904], [1.158, 9.436, 7.281], [10.282, 9.322, 8.087], [6.729, 2.647, 14.168], [2.162, 7.403, 12.468], [3.871, 9.848, 6.595], [2.29, 1.846, 11.15], [7.702, 5.45, 6.547], [3.953, 0.163, 9.462], [4.092, 6.553, 10.921], [0.12, 3.918, 13.517], [7.848, 6.628, 11.753], [3.459, 5.23, 13.277], [8.826, 5.334, 11.97], [6.388, 6.367, 6.348], [9.213, 1.965, 11.488], [8.786, 3.986, 8.94], [4.925, 8.612, 6.425], [10.239, 4.488, 9.448], [4.45, 1.598, 8.917], [5.206, 7.167, 7.108], [7.861, 9.968, 10.337], [5.641, 7.363, 8.673], [8.546, 9.056, 5.507], [2.916, 6.086, 11.975], [4.771, 2.083, 7.404], [7.656, 3.997, 5.812], [1.319, 4.372, 9.865], [1.164, 9.407, 5.669], [3.706, 4.853, 8.004], [9.131, 0.048, 5.91], [4.902, 4.908, 9.124], [3.899, 6.18, 7.068], [7.784, 3.565, 10.141], [9.299, 10.493, 7.54], [7.728, 2.593, 11.402], [6.38, 9.603, 12.503], [6.01, 9.358, 15.266], [9.624, 7.906, 7.627], [9.239, 9.288, 10.856], [1.742, 5.165, 11.212], [6.476, 10.377, 11.062], [5.188, 9.942, 10.218], [0.422, 7.996, 5.261], [2.748, 0.442, 10.484], [6.664, 6.226, 10.771], [5.312, 6.293, 9.889], [3.931, 3.467, 7.172], [6.352, 2.299, 7.271], [4.395, 0.877, 6.36], [0.125, 0.099, 5.204], [2.744, 9.601, 5.411], [6.954, 6.596, 15.549], [10.151, 1.133, 12.48], [9.46, 7.758, 5.991], [8.833, 7.779, 11.212], [7.792, 2.586, 6.618], [8.871, 6.288, 5.771], [5.302, 3.29, 14.372], [6.56, 1.484, 11.242], [7.272, 7.048, 13.235], [8.246, 1.367, 5.628], [6.809, 9.97, 14.018], [8.867, 2.793, 7.829], [1.185, 1.44, 12.265], [2.251, 5.004, 8.702], [7.91, 5.144, 8.152], [9.801, 5.261, 13.246], [3.472, 9.816, 8.183], [10.36, 9.377, 9.696], [1.721, 8.554, 16.327], [0.334, 5.897, 18.321], [1.453, 9.549, 22.866], [3.459, 9.498, 15.871], [8.521, 7.742, 17.015], [8.352, 6.086, 19.169], [7.73, 2.857, 15.458], [6.695, 6.051, 22.869], [2.918, 6.015, 19.304], [3.336, 1.234, 14.316], [1.767, 7.799, 21.049], [9.51, 9.554, 22.816], [9.507, 6.058, 22.824], [8.476, 0.524, 16.796], [4.975, 5.189, 16.774], [5.548, 0.801, 22.438], [4.298, 4.308, 20.856], [8.14, 6.054, 21.347], [5.473, 5.997, 19.102], [4.149, 7.675, 18.765], [4.297, 0.801, 20.851], [7.023, 4.303, 21.053], [6.7, 6.089, 17.493], [7.022, 0.802, 21.053], [3.16, 2.624, 19.292], [4.253, 6.061, 22.814], [10.271, 6.802, 13.467], [6.724, 1.054, 14.076], [5.552, 4.303, 22.441], [4.161, 1.046, 18.588], [7.022, 7.803, 21.056], [4.229, 4.365, 18.689], [1.771, 0.801, 21.049], [9.55, 0.803, 20.863], [9.509, 2.552, 22.818], [6.696, 9.553, 22.869], [1.768, 4.305, 21.043], [2.885, 9.55, 21.333], [4.254, 9.554, 22.806], [8.736, 7.375, 14.909], [3.416, 5.672, 15.387], [0.305, 0.801, 22.444], [9.549, 4.305, 20.864], [5.547, 7.802, 22.442], [2.893, 7.082, 17.215], [0.306, 4.302, 22.445], [2.645, 3.699, 15.14], [0.303, 7.8, 22.447], [10.383, 8.559, 15.362], [1.452, 6.048, 22.867], [8.25, 9.246, 19.131], [1.452, 2.555, 22.86], [1.258, 0.157, 15.878], [1.822, 6.897, 15.045], [7.311, 2.293, 17.572], [2.888, 6.053, 21.336], [8.138, 9.553, 21.345], [4.255, 2.554, 22.805], [9.424, 4.409, 18.654], [6.696, 2.552, 22.865], [8.309, 9.403, 14.383], [3.499, 9.604, 19.032], [8.14, 2.552, 21.344], [9.709, 7.737, 18.764], [2.887, 2.554, 21.331], [6.076, 0.519, 17.917], [8.475, 2.589, 19.114], [9.55, 7.8, 20.863], [7.781, 4.369, 17.465], [9.869, 10.494, 15.474], [7.225, 9.468, 17.479], [4.297, 7.801, 20.853], [2.62, 3.093, 16.57], [1.277, 7.197, 13.632], [6.094, 6.875, 14.337], [9.559, 3.415, 15.092], [4.615, 8.679, 15.299], [3.185, 1.637, 16.902], [8.979, 5.204, 14.731], [9.828, 10.06, 12.177], [7.455, 3.274, 12.862], [5.793, 8.08, 17.692], [2.88, 0.554, 15.678], [5.548, 2.847, 18.334], [4.642, 7.229, 14.704], [9.779, 1.46, 14.071], [0.701, 8.704, 18.031], [2.546, 4.438, 17.413], [3.585, 2.841, 13.751], [1.925, 5.795, 18.062]]}, "run_times": ["melt and quench of 2 cells with the learned potential PET-MAD, 64 runs (162 atoms): 3,351 to 7,059 s each on 4 vCPUs (AMD EPYC).", "r²SCAN relaxation, 128 runs (162 atoms): 124 to 1,234 s each on 16 vCPUs (AMD EPYC, Intel Xeon).", "HSE06 single point, 4 runs (162 atoms): 381 to 1,154 s each on 16 vCPUs (AMD EPYC, Intel Xeon)."]}